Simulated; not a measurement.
{"layers_of": "Cl", "formula": "Cl", "series": "Only the coverage changes.", "face": "CoAl(110)", "about": "Part of a network of reactions for the thermal atomic layer deposition of CoAl on itself. The slab was cut from the crystal at rev-vdW-DF2's lattice (a = 2.839 Å), and is 6.2 Å thick, with its lowest 50% of atoms held and Al and Co outermost. It's the face that NiAl and RhAl have lowest in rev-vdW-DF2, and its surface energy is 5% above that of CoAl's own lowest, (210), at the middle of the film's range of chemical potentials. In rev-vdW-DF2's tests of this slab with Cl, CO and an adatom, a finer k-mesh than the energies' moved an energy of adsorption by up to 0.02 eV (0.8%), a wider cell (where the site was the same) by 0.006 eV (0.3%), and more held layers by 0.04 eV (1.9%), where the percentages are of those energies' mean size. The clean slab has no moment in rev-vdW-DF2, but r²SCAN+rVV10 has a magnetic state that is 41 meV an atom lower, which isn't used.", "method": "Plane-wave PAW DFT in our DFT code. rev-vdW-DF2 made the structures and vibrations, from starts that learned potentials proposed, and r²SCAN+rVV10, optB88-vdW and RPBE are single points on those structures. optB88-vdW is close kin to rev-vdW-DF2, so their agreement shows little. RPBE has no dispersion, so it binds large fragments too weakly, to the slab and to each other. A star marks what is adsorbed. Energies are electronic, with no zero-point energy unless they say so. PET-MAD ran with D3 dispersion. The slab is Al32Co32, with its lowest 32 atoms held, in a cell of 0.91 nm² by 22.5 Å, with a dipole correction. Its k-mesh is 2×2 shifted for structures and 3×3 shifted for energies, which are extrapolated from a Gaussian smearing of 0.2 eV. Each energy had a search for lower electronic states. rev-vdW-DF2's also tested for a magnet, and the other methods have spin only where it found one. Each layer is the lowest that was found with every copy whole and touching the slab, and with no atom of the slab over about 1.8 Å from its site. It has to repeat with the cell, so an order that doesn't fit is missed. Copies may not come within bonding distance, of about 1.25 single bonds, except by metal, Si or B atoms, or as bare P. Nothing here tests a layer against breaking up, or against a compound of the film.", "known_errors": ["Against 9 binding energies of H, O and small molecules on Ru, Rh and Ir, derived from measurements, the mean absolute error was 0.33 eV (29% of the mean size) in rev-vdW-DF2, 0.49 (43%) in r²SCAN+rVV10, 0.33 (29%) in optB88-vdW and 0.29 (25%) in RPBE. In rev-vdW-DF2, all of them were too strong. RPBE's error is mostly that of NH₃ and two alkanes, which it binds too weakly or not at all. In rev-vdW-DF2, 7 differences between them of over 0.2 eV (0.61 on average) were 25% off, and 100% had the right sign. So rev-vdW-DF2 missed our pass mark (0.2 eV and 25%, with differences under 50% off and 85% right in sign). Trends between faces are barely tested. No measured case had a halogen, a precursor or a large ligand, or was on Mo or a compound.", "Against the 7 densest layers seen in vacuum on Ru and Rh, the mean absolute error was 0.10 of a layer (17% of the mean size) in rev-vdW-DF2, 0.14 (23%) in r²SCAN+rVV10, 0.10 (17%) in optB88-vdW and 0.08 (14%) in RPBE. Ours end where one more molecule binds by under 30 kT, partly at assumed temperatures, and Cl's and Br's were 56% and 31% too dense in rev-vdW-DF2, though slow sticking may limit the measured ones. Against 2 measured falls of binding with coverage on Ru, the mean absolute error was 0.18 eV (41% of the mean size) in rev-vdW-DF2, 0.15 (34%) in r²SCAN+rVV10, 0.18 (40%) in optB88-vdW and 0.07 (16%) in RPBE. So rev-vdW-DF2 met our pass mark (20% in the layers, and 0.2 eV and 50% in the falls). No measured case was of a large ligand, or on Mo or a compound.", "For 42 random fragments and faces, a search twice as long from another seed differed by 0.010 eV a copy on average over 216 counts (4% of their mean change with coverage), and 0.24 at worst, where no atom of the slab had moved by over 0.8 Å. Where one had, it was 0.037 eV a copy on average over 69 counts (11% of their mean change with coverage), and 0.23 at worst.", "In 54 random cases with no spin in the narrower cells, VASP's r²SCAN+rVV10 gave the changes in a copy's mean energy with coverage within 0.011 eV of this program's on average (2.4% of their mean size), and 0.05 eV at worst."], "search": "At each count the learned potential PET-MAD began 64 to 80 relaxations, of ordered and random arrangements and of changes to the lowest. Another learned potential also ranked the lowest, with short anneals. DFT relaxed up to 4 of each count, and a lower one may exist.", "reaction": "½ Cl2(g) → Cl*", "how_to_read": "A further copy's energy is the mean for those added since the row before. Structures have z from the clean slab's highest atom. Only the last listed copy vibrates, with everything else still, and it needn't be a typical one.", "clean_face_in_rev-vdW-DF2": {"sides_Å": [[9.83, 0.0], [-3.28, 9.27]], "repeats_of_its_smallest_cell": 8, "work_function_eV": 5.0, "highest_atoms_Å": "Al 4.92 6.95 -2.12; Al 0.00 6.95 -2.12; Al 3.28 4.64 -2.12; Al 6.56 2.32 -2.12; Al -1.64 4.64 -2.12; Al 1.64 2.32 -2.12; Al 1.64 9.27 -2.12; Al -3.28 9.27 -2.12; Co 5.74 4.64 -2.14; Co 0.82 4.64 -2.14; Co 4.10 2.32 -2.14; Co 4.10 9.27 -2.14; Co -0.82 2.32 -2.14; Co -0.82 9.27 -2.14; Co 2.46 6.95 -2.14; Co -2.46 6.95 -2.14; Al 6.56 5.80 0.00; Al 1.64 5.79 0.00; Al 4.92 3.48 0.00; Al 8.19 1.16 0.00; Al 0.00 3.48 0.00; Al 3.28 1.16 0.00; Al 3.28 8.11 0.00; Al -1.64 8.11 0.00; Co 4.10 5.80 -0.20; Co -0.82 5.80 -0.20; Co 2.46 3.48 -0.20; Co 5.74 1.16 -0.20; Co 7.37 3.48 -0.20; Co 0.82 1.16 -0.20; Co 0.82 8.11 -0.20; Co 5.73 8.11 -0.20"}, "layers": [{"copies": 1, "per_nm²": 1.1, "each_further_copy_eV": {"rev-vdW-DF2": -2.4, "r²SCAN+rVV10": -2.68, "optB88-vdW": -2.38, "RPBE": -1.94, "range": "0.74 eV, 31% of their mean size (0.30 eV without RPBE)", "signs": "agree"}, "in_rev-vdW-DF2": {"copies_by_their_bonds": {"Cl to 1 Al and 2 Co": 1}, "bonds_to_the_slab_Å": {"Cl–Al": "2.40", "Cl–Co": "2.34"}, "mean_bader_charge_e": -0.66, "work_function_eV": 4.96, "largest_move_of_a_slab_atom_Å": 0.15, "the_last_copy's_wavenumbers_cm-1": "122 137 229", "structure_Å": "Cl 1.26 2.58 1.70"}}, {"copies": 3, "per_nm²": 3.3, "each_further_copy_eV": {"rev-vdW-DF2": -2.45, "r²SCAN+rVV10": -2.76, "optB88-vdW": -2.44, "RPBE": -1.99, "range": "0.77 eV, 32% of their mean size (0.32 eV without RPBE)", "signs": "agree"}, "mean_of_all_copies_eV": {"rev-vdW-DF2": -2.44, "r²SCAN+rVV10": -2.73, "optB88-vdW": -2.42, "RPBE": -1.97}, "in_rev-vdW-DF2": {"copies_by_their_bonds": {"Cl to 1 Al and 2 Co": 3}, "bonds_to_the_slab_Å": {"Cl–Al": "2.38 to 2.39", "Cl–Co": "2.33 to 2.36"}, "to_the_nearest_other_copy_Å": "4.01", "mean_bader_charge_e": -0.65, "work_function_eV": 4.9, "largest_move_of_a_slab_atom_Å": 0.2, "the_last_copy's_wavenumbers_cm-1": "124 134 230", "structure_Å": "Cl 1.17 2.60 1.70; Cl 7.05 1.97 1.68; Cl 4.49 7.30 1.70"}}, {"copies": 4, "per_nm²": 4.4, "each_further_copy_eV": {"rev-vdW-DF2": -2.55, "r²SCAN+rVV10": -2.89, "optB88-vdW": -2.54, "RPBE": -2.08, "range": "0.81 eV, 32% of their mean size (0.35 eV without RPBE)", "signs": "agree"}, "mean_of_all_copies_eV": {"rev-vdW-DF2": -2.47, "r²SCAN+rVV10": -2.77, "optB88-vdW": -2.45, "RPBE": -2.0}, "in_rev-vdW-DF2": {"copies_by_their_bonds": {"Cl to 1 Al and 2 Co": 4}, "bonds_to_the_slab_Å": {"Cl–Al": "2.38", "Cl–Co": "2.35"}, "to_the_nearest_other_copy_Å": "4.00", "mean_bader_charge_e": -0.65, "work_function_eV": 4.84, "largest_move_of_a_slab_atom_Å": 0.19, "the_last_copy's_wavenumbers_cm-1": "129 131 231", "structure_Å": "Cl 1.15 2.66 1.69; Cl 7.04 1.97 1.69; Cl 4.43 7.30 1.69; Cl 0.49 6.61 1.69"}}, {"copies": 6, "per_nm²": 6.6, "each_further_copy_eV": {"rev-vdW-DF2": -1.78, "r²SCAN+rVV10": -1.89, "optB88-vdW": -1.84, "RPBE": -1.33, "range": "0.56 eV, 33% of their mean size (0.11 eV without RPBE)", "signs": "agree"}, "mean_of_all_copies_eV": {"rev-vdW-DF2": -2.24, "r²SCAN+rVV10": -2.48, "optB88-vdW": -2.25, "RPBE": -1.78}, "in_rev-vdW-DF2": {"copies_by_their_bonds": {"Cl to 2 Al and 1 Co": 2, "Cl to 1 Al and 2 Co": 2, "Cl to 1 Al and 1 Co": 2}, "bonds_to_the_slab_Å": {"Cl–Al": "2.36 to 2.66", "Cl–Co": "2.31 to 2.39"}, "to_the_nearest_other_copy_Å": "3.51 to 3.68", "mean_bader_charge_e": -0.68, "work_function_eV": 5.31, "largest_move_of_a_slab_atom_Å": 0.17, "the_last_copy_is_bonded": "Cl to 2 Al and 1 Co", "the_last_copy's_wavenumbers_cm-1": "74 131 235", "structure_Å": "Cl 6.74 4.21 1.82; Cl 4.55 7.17 1.67; Cl -0.36 7.17 1.67; Cl -0.14 1.30 1.88; Cl 4.77 1.29 1.88; Cl 1.82 4.21 1.82"}}, {"copies": 7, "per_nm²": 7.7, "each_further_copy_eV": {"rev-vdW-DF2": -1.51, "r²SCAN+rVV10": -1.59, "optB88-vdW": -1.53, "RPBE": -0.93, "range": "0.66 eV, 47% of their mean size (0.08 eV without RPBE)", "signs": "agree"}, "mean_of_all_copies_eV": {"rev-vdW-DF2": -2.13, "r²SCAN+rVV10": -2.35, "optB88-vdW": -2.15, "RPBE": -1.65}, "in_rev-vdW-DF2": {"copies_by_their_bonds": {"Cl to 2 Al and 1 Co": 6, "Cl to 1 Al and 2 Co": 1}, "bonds_to_the_slab_Å": {"Cl–Al": "2.42 to 2.71", "Cl–Co": "2.29 to 2.34"}, "to_the_nearest_other_copy_Å": "3.30 to 3.54", "mean_bader_charge_e": -0.68, "work_function_eV": 5.37, "largest_move_of_a_slab_atom_Å": 0.1, "the_last_copy_is_bonded": "Cl to 1 Al and 2 Co", "the_last_copy's_wavenumbers_cm-1": "106 140 232", "structure_Å": "Cl 1.50 0.44 1.80; Cl 8.11 2.94 1.88; Cl 1.68 3.85 1.83; Cl 4.94 5.18 1.81; Cl 4.79 8.61 1.81; Cl 4.87 1.51 1.87; Cl 0.23 6.82 1.68"}}, {"copies": 8, "per_nm²": 8.8, "each_further_copy_eV": {"rev-vdW-DF2": -1.76, "r²SCAN+rVV10": -1.88, "optB88-vdW": -1.83, "RPBE": -1.16, "range": "0.72 eV, 43% of their mean size (0.12 eV without RPBE)", "signs": "agree"}, "mean_of_all_copies_eV": {"rev-vdW-DF2": -2.09, "r²SCAN+rVV10": -2.29, "optB88-vdW": -2.11, "RPBE": -1.59}, "in_rev-vdW-DF2": {"copies_by_their_bonds": {"Cl to 2 Al and 1 Co": 8}, "bonds_to_the_slab_Å": {"Cl–Al": "2.50 to 2.52", "Cl–Co": "2.32"}, "to_the_nearest_other_copy_Å": "3.42", "mean_bader_charge_e": -0.7, "work_function_eV": 5.42, "largest_move_of_a_slab_atom_Å": 0.09, "the_last_copy's_wavenumbers_cm-1": "124 127 229", "structure_Å": "Cl 3.23 2.92 1.82; Cl 0.03 1.70 1.82; Cl 3.31 6.34 1.82; Cl 0.04 8.65 1.82; Cl 6.51 0.60 1.82; Cl -0.04 5.24 1.82; Cl 6.59 4.02 1.82; Cl 6.51 7.55 1.82"}}, {"copies": 9, "per_nm²": 9.9, "each_further_copy_eV": {"rev-vdW-DF2": -0.6, "r²SCAN+rVV10": -0.7, "optB88-vdW": -0.67, "RPBE": -0.17, "range": "0.53 eV, 99% of their mean size (0.10 eV without RPBE)", "signs": "agree"}, "mean_of_all_copies_eV": {"rev-vdW-DF2": -1.92, "r²SCAN+rVV10": -2.12, "optB88-vdW": -1.95, "RPBE": -1.43}, "in_rev-vdW-DF2": {"copies_by_their_bonds": {"Cl to 2 Al and 1 Co": 5, "Cl to 1 Al": 2, "Cl to 1 Al and 2 Co": 2}, "bonds_to_the_slab_Å": {"Cl–Al": "2.18 to 2.69", "Cl–Co": "2.24 to 2.40"}, "to_the_nearest_other_copy_Å": "3.20 to 3.35", "mean_bader_charge_e": -0.68, "work_function_eV": 5.94, "moment_of_the_cell_μB": 1.48, "largest_move_of_a_slab_atom_Å": 0.42, "the_last_copy_is_bonded": "Cl to 2 Al and 1 Co", "the_last_copy's_wavenumbers_cm-1": "145 146 232", "structure_Å": "Cl 3.51 1.46 2.57; Cl -1.30 4.62 1.62; Cl -1.84 7.79 2.57; Cl 4.77 8.35 1.76; Cl 6.68 2.00 1.62; Cl 1.91 4.31 1.76; Cl 0.12 1.66 1.74; Cl 1.53 7.61 1.79; Cl 5.03 5.13 1.75"}}, {"copies": 10, "per_nm²": 11.0, "mean_of_all_copies_eV": {"rev-vdW-DF2": -1.76, "r²SCAN+rVV10": -1.97, "optB88-vdW": -1.77, "RPBE": -1.23}, "in_rev-vdW-DF2": {"copies_by_their_bonds": {"Cl to 2 Al and 1 Co": 8, "Cl to 1 Al and 1 Co": 2}, "bonds_to_the_slab_Å": {"Cl–Al": "2.34 to 2.77", "Cl–Co": "2.25 to 2.42"}, "to_the_nearest_other_copy_Å": "2.97 to 3.00", "mean_bader_charge_e": -0.7, "work_function_eV": 5.27, "moment_of_the_cell_μB": 0.0, "largest_move_of_a_slab_atom_Å": 1.04, "the_last_copy_is_bonded": "Cl to 2 Al and 1 Co", "the_last_copy's_wavenumbers_cm-1": "197 219 237", "structure_Å": "Cl 6.10 4.47 1.70; Cl 6.86 0.27 1.75; Cl 3.98 -1.00 2.03; Cl 1.65 3.96 1.75; Cl 4.37 2.03 1.70; Cl 3.38 6.39 1.75; Cl 1.42 0.83 1.94; Cl -1.01 5.85 2.03; Cl 6.25 7.66 1.94; Cl 8.59 2.71 1.75"}}, {"copies": 11, "per_nm²": 12.1, "mean_of_all_copies_eV": {"rev-vdW-DF2": -1.55, "r²SCAN+rVV10": -1.71, "optB88-vdW": -1.58, "RPBE": -1.04}, "in_rev-vdW-DF2": {"copies_by_their_bonds": {"Cl to 2 Al and 1 Co": 4, "Cl to 1 Al": 3, "Cl to 2 Al and 2 Co": 3, "Cl to 1 Al and 2 Co": 1}, "bonds_to_the_slab_Å": {"Cl–Al": "2.12 to 2.73", "Cl–Co": "2.25 to 2.40"}, "to_the_nearest_other_copy_Å": "2.80 to 3.18", "mean_bader_charge_e": -0.7, "work_function_eV": 6.01, "moment_of_the_cell_μB": 5.72, "largest_move_of_a_slab_atom_Å": 1.18, "the_last_copy_is_bonded": "Cl to 2 Al and 2 Co", "the_last_copy's_wavenumbers_cm-1": "198 230 279", "structure_Å": "Cl -1.86 8.27 3.27; Cl 3.33 1.66 3.02; Cl 6.02 2.70 1.69; Cl 0.26 6.77 1.45; Cl 6.10 5.57 3.02; Cl 2.01 9.05 1.46; Cl 3.34 6.30 1.70; Cl 5.02 8.62 1.69; Cl 0.10 1.66 1.69; Cl 1.73 4.02 1.69; Cl -1.31 4.36 1.46"}}, {"copies": 12, "per_nm²": 13.2, "mean_of_all_copies_eV": {"rev-vdW-DF2": -1.41, "r²SCAN+rVV10": -1.57, "optB88-vdW": -1.41, "RPBE": -0.87}, "in_rev-vdW-DF2": {"copies_by_their_bonds": {"Cl to 1 Al and 2 Co": 8, "Cl to 1 Al": 4}, "bonds_to_the_slab_Å": {"Cl–Al": "2.27 to 2.28", "Cl–Co": "2.29"}, "to_the_nearest_other_copy_Å": "2.83", "mean_bader_charge_e": -0.63, "work_function_eV": 6.27, "moment_of_the_cell_μB": 0.0, "largest_move_of_a_slab_atom_Å": 0.37, "the_last_copy_is_bonded": "Cl to 1 Al and 2 Co", "the_last_copy's_wavenumbers_cm-1": "221 255 304", "structure_Å": "Cl 2.12 8.93 1.54; Cl 3.76 4.29 1.54; Cl -1.16 4.29 1.54; Cl 1.15 2.66 1.54; Cl -0.49 7.30 1.54; Cl 8.19 1.16 2.65; Cl -2.80 8.93 1.54; Cl 1.64 5.80 2.65; Cl 3.28 1.16 2.65; Cl 6.55 5.80 2.65; Cl 6.07 2.66 1.54; Cl 4.43 7.30 1.54"}}], "denser_layers": "With 13 copies PET-MAD's relaxations left no such layer: one of the slab's atoms left its site (12 starts); a copy rose out of contact with the slab (10 starts); two copies came within bonding distance (10 starts). DFT didn't try that count. So the last row is where the search ended, and a real layer may saturate before or after it.", "unevenness": "In rev-vdW-DF2 these counts lie above patches of a thinner and a denser layer: 11 (0.22 eV a cell). Either the copies gather into islands, or the denser layer rebuilds the face, or the cell or the search missed a lower arrangement.", "lower_structures": ["In rev-vdW-DF2, with 11 in the cell, a start in which one of the slab's atoms left its site ended 3.93 eV a cell lower, so that layer is at best metastable.", "In rev-vdW-DF2, with 12 in the cell, a start in which one of the slab's atoms left its site ended 5.02 eV a cell lower, so that layer is at best metastable."], "whether_the_methods_agree_on_further_copies": {"margin_eV": 0.05, "on_each_member's_sign": {"agree": 7, "disagree": 0}, "on_each_pair's_order": {"agree": 19, "disagree": 0, "too_close_to_tell": 2}}, "doubts": ["Some of these results are doubtful; see the notes after them."], "notes_on_the_results": {"doubts": ["The layer of 9 has a moment, but r²SCAN+rVV10 would make the whole slab a magnet. So that method ran without spin, and its energy includes rev-vdW-DF2's change with spin, of -0.02 eV.", "The layer of 10 has a moment, but r²SCAN+rVV10 would make the whole slab a magnet. So that method ran without spin, and its energy includes rev-vdW-DF2's change with spin, of -0.07 eV.", "The layer of 11 has a moment, but r²SCAN+rVV10 would make the whole slab a magnet. So that method ran without spin, and its energy includes rev-vdW-DF2's change with spin, of -0.52 eV.", "The layer of 12 has a moment, but r²SCAN+rVV10 would make the whole slab a magnet. So that method ran without spin, and its energy includes rev-vdW-DF2's change with spin, of -0.66 eV.", "With 10, 11 in the cell, atoms of the slab move by up to 1.2 Å, which the listed structures don't show. So those energies include a lifting of atoms or a rebuilding of the face, which wasn't searched for itself. They can lie several eV a cell above the lowest, so no further copy's energy is listed between such a row and the next."]}, "run_times": ["a search for a fragment's layers with the learned potential PET-MAD (80 atoms): 1,915 s on 16 vCPUs (AMD EPYC).", "anneals by molecular dynamics, and relaxations with a learned potential, and not DFT, 10 runs (65 to 76 atoms): 78 to 146 s each on one shared H100.", "relaxations with a learned potential, and not DFT, 10 runs (65 to 76 atoms): 1 to 2 s each on one shared H100.", "rev-vdW-DF2 relaxation of a slab in our DFT code, 40 runs (64 to 76 atoms): 17 to 314 s each on 16 vCPUs (AMD EPYC).", "rev-vdW-DF2 single point on a slab in our DFT code, with a search for lower electronic states, 18 runs (64 to 76 atoms): 11 to 964 s each on 16 vCPUs (AMD EPYC).", "r²SCAN+rVV10 single point on a slab in our DFT code, with a search for lower electronic states, 11 runs (64 to 76 atoms): 62 to 156 s each on 16 vCPUs (AMD EPYC).", "optB88-vdW single point on a slab in our DFT code, with a search for lower electronic states, 11 runs (64 to 76 atoms): 23 to 470 s each on 16 vCPUs (AMD EPYC).", "RPBE single point on a slab in our DFT code, with a search for lower electronic states, 11 runs (64 to 76 atoms): 15 to 517 s each on 16 vCPUs (AMD EPYC).", "rev-vdW-DF2 force constants of an adsorbate by finite differences in our DFT code, 10 runs (65 to 76 atoms): 64 to 176 s each on 16 vCPUs (AMD EPYC)."]}